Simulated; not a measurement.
{"capacitor": "A film of polar (Pca2₁) Hf₀.₅Zr₀.₅O₂ (111), 8 cation planes thick, at the polar bulk's lattice, between Ru(0001) electrodes", "model": "It's a periodic stack at 0 K, which starts as one domain with abrupt, coherent interfaces, though the search may move their outermost anions. One slab of the electrode joins the film's top to the next image's bottom, which shorts the capacitor. The cell's area is 45.3 Å², each plane has 4 of the film's cations, and the electrodes are strained onto it. The alloy is one ordered arrangement, with the same composition in every layer, so its gap can differ from a random alloy's. Unless a change is named, the film starts stoichiometric, with each face ending in a whole plane of O, one for each outermost cation. Its polar axis is at about 55° to its normal. Polarisation is counted from the cubic fluorite's, with every O kept between its two planes of cations.", "method": "Plane-wave PAW DFT in VASP 6.6.1 at 520 eV, with 4 irreducible k-points, Gaussian smearing of 0.15 eV and no spin. For each face the learned potential PET-MAD proposed structures, from a basin-hopping search of the registry and the outermost atoms' places, at one orientation of the electrode. Where it found several low ones, they were ranked by three DFT steps each, in a film of 4 cation planes whose middle was held as in the bulk. The whole stack's atoms and its third cell vector were then relaxed in r²SCAN+rVV10, with PET-MAD proposing the steps. Every other method is a single point on that structure. A barrier is the distance from the Fermi level to the film's band edge, extrapolated to its outermost cations along the straight line of the electrostatic potential at its middle's atoms, whose slope is the field. In a polar (001) fluorite that line is fitted with a tail from each face, which falls to 31% a plane, so its field is the one that the middle would have without the faces' distortions. r²SCAN+rVV10's edges are those of a crystal that repeats the film's middle, on a Γ-centred mesh and without spin–orbit coupling. Each other method's edges are those, moved by its difference from r²SCAN+rVV10 in the bulk. r²SCAN+rVV10, PBEsol, LDA and RPBE, whose gaps are too small, are each self-consistent in the whole stack, as is TASK, whose gap is wider. The values with HSE06's edges keep r²SCAN+rVV10's potential and Fermi level in the stack. The polarisation is the Berry phase of the crystal that repeats the middle, and the displacement field adds the electrons' response to the film's field, by PBEsol's optical permittivity. A layer's offset is null where it lacks a fifth or more of the bulk's anions. A contact is a pair within 1.2 times the sum of its covalent radii, and isn't a bond where anions lie between two metals.", "known_errors": "These ideal interfaces miss our marks against measured ones, which are rough, oxidised and full of defects. Our 52 barriers with HSE06's edges are a mean of 0.6 eV (28%) off, counting three that we couldn't calculate as wholly wrong, and their changes between electrodes 0.47 eV (94%), with 71% of signs right. In GaN the Fermi level always came out too near the valence band, by up to 1.2 eV. In our own tests, HSE06 in the whole stack differed from its edges alone by a mean of 0.15 eV, and by up to 0.7 (25%). An electrode twice as thick moved two stacks' barriers by up to 0.07 eV (3%), and Quantum ESPRESSO matched VASP's PBEsol barriers to a mean of 0.01 eV (under 1%). The barriers' changes on switching also miss our mark. Eight are a mean of 0.7 eV (130%) from measured ones, which is worse than guessing no change. SrRuO₃'s screening length on BaTiO₃ is 2.1 and 3.4 times two measured ones. An electrode twice as thick moved two stacks' changes by 0.05 eV (14 and 10%). Faces of nearly the same energy can have very different barriers, and the search can miss a lower one. Between HfO₂, Hf₀.₅Zr₀.₅O₂ and ZrO₂ on one electrode, beyond the usual shift between those films, 30% of the barriers differed by over 0.25 eV (14% of their mean), and the worst by 2.5 eV, which can reverse the change on switching. So such a difference may come from the face that was found, and not from the film or electrode.", "numerical_checks": "The relaxation took 5 DFT points, and left a largest force of 0.015 eV/Å. A single point with spin ended with no moment over 0.05 µB. A finer k-mesh moves PBEsol's barriers by up to 0.005 eV (0.1% of its gap), and the voltage across the film from 0.194 to 0.194 V (by 0%).", "the_film's_bulk": {"lattice": "stress-free", "atoms_in_its_cell": 12, "that_cell's_r²SCAN+rVV10_edges_A": [5.245, 5.035, 5.057], "angles_deg": [90.0, 90.0, 90.0], "gaps_eV": {"r²SCAN+rVV10": 4.59, "PBEsol": 4.03, "LDA": 3.97, "RPBE": 4.14, "TASK": 5.33, "HSE06": 5.75}, "the_polar_phase's_r²SCAN+rVV10_polarisation_across_the_film_uC_per_cm2": 31.9, "its_PBEsol_optical_permittivity": 5.31}, "the_electrodes": {"crystal": "hcp Ru", "face": "Ru(0001)", "r²SCAN+rVV10_bulk_a_b_c_A": [2.699, 2.699, 4.255], "principal_strains_to_fit_the_film_percent": [2.6, -0.1], "atomic_planes": 6, "atoms_in_its_first_plane": {"Ru": 7}}, "on_switching": {"about": "The downward state is the upward one inverted. Each polarity has its own lowest interfaces, so these include any change in their bonding or registry, which a real electrode may not follow. The effective screening length is ε₀ times the barrier's change over the displacement field's, and is negative where that bonding outweighs the imperfect screening.", "either_electrode": {"electron_barrier_with_the_polarisation_pointing_away_less_towards_it_eV": {"r²SCAN+rVV10": -0.22, "PBEsol": -0.19, "LDA": -0.2, "RPBE": -0.2, "TASK": -0.24, "the_methods_agree_in_sign": "yes", "PBEsol_on_a_finer_k-mesh": -0.19}, "r²SCAN+rVV10_effective_screening_length_A": -0.029}}, "polarised_upwards": {"outcome": "It stays polar, with 107% of the bulk's polarisation across its middle.", "between_the_outermost_cation_planes_A": 20.64, "barriers_at_the_bottom_and_top_eV": {"HSE06's edges on r²SCAN+rVV10's line-up": {"for_electrons": [2.25, 2.47], "for_holes": [3.5, 3.27]}, "r²SCAN+rVV10": {"for_electrons": [1.83, 2.05], "for_holes": [2.76, 2.54]}, "PBEsol": {"for_electrons": [1.56, 1.75], "for_holes": [2.46, 2.27]}, "LDA": {"for_electrons": [1.51, 1.71], "for_holes": [2.45, 2.26]}, "RPBE": {"for_electrons": [1.63, 1.83], "for_holes": [2.5, 2.3]}, "TASK": {"for_electrons": [2.19, 2.43], "for_holes": [3.13, 2.89]}, "PBEsol_on_a_finer_k-mesh": {"for_electrons": [1.56, 1.76], "for_holes": [2.46, 2.26]}}, "upward_field_in_the_film_MV_per_cm": {"r²SCAN+rVV10": 1.1, "PBEsol": 0.9, "LDA": 1.0, "RPBE": 1.0, "TASK": 1.1}, "r²SCAN+rVV10_in_the_middle": {"upward_polarisation_of_its_structure_at_no_field_uC_per_cm2": 34.0, "upward_displacement_field_uC_per_cm2": 34.5, "strain_across_the_film_percent": 0.0}, "r²SCAN+rVV10_cation_planes_from_the_bottom": {"height_A": [0.0, 2.96, 5.91, 8.87, 11.82, 14.76, 17.71, 20.64], "cations'_offset_above_their_layer's_anions_A": [0.16, 0.18, 0.18, 0.18, 0.18, 0.18, 0.18, 0.22], "that_offset_in_the_bulk_A": [0.17, 0.17, 0.17, 0.17, 0.17, 0.17, 0.17, 0.17], "states_at_the_Fermi_level_per_eV_and_cation": [0.092, 0.0054, 0.00025, 1.7e-05, 1.5e-05, 0.00034, 0.0062, 0.12], "nearest_phase_of_each_layer": ["polar upwards", "polar upwards", "polar upwards", "polar upwards", "polar upwards", "polar upwards", "polar upwards", "polar upwards, but distorted"], "cations'_mean_Bader_charge_e": [2.57, 2.67, 2.67, 2.67, 2.67, 2.67, 2.67, 2.52]}, "r²SCAN+rVV10_interfaces": {"bottom": {"outermost_cations_to_the_electrode's_first_plane_A": 2.89, "that_plane's_buckling_A": 0.15, "outermost_non-metals'_heights_beyond_those_cations_A": {"O": [0.73, 0.78, 0.83, 0.98]}, "contacts_from_the_film_to_the_electrode": [{"pair": "O–Ru", "per_nm2": 11.0, "shortest_and_mean_A": [1.98, 2.18]}, {"pair": "Zr–Ru", "per_nm2": 17.7, "shortest_and_mean_A": [2.96, 3.44]}, {"pair": "Hf–Ru", "per_nm2": 15.5, "shortest_and_mean_A": [3.0, 3.43]}], "Bader_charge_of_the_electrode's_nearer_half_e_per_nm2": 1.34, "outermost_non-metals'_mean_Bader_charges_e": {"O": -1.24}, "search": "Of 192 structures relaxed on PET-MAD, no other was distinct and low enough to try in DFT."}, "top": {"outermost_cations_to_the_electrode's_first_plane_A": 2.8, "that_plane's_buckling_A": 0.16, "outermost_non-metals'_heights_beyond_those_cations_A": {"O": [-0.31, 0.65, 0.75, 0.8]}, "contacts_from_the_film_to_the_electrode": [{"pair": "O–Ru", "per_nm2": 6.6, "shortest_and_mean_A": [2.04, 2.09]}, {"pair": "Zr–Ru", "per_nm2": 17.7, "shortest_and_mean_A": [2.95, 3.4]}, {"pair": "Hf–Ru", "per_nm2": 13.3, "shortest_and_mean_A": [3.0, 3.3]}], "Bader_charge_of_the_electrode's_nearer_half_e_per_nm2": -0.74, "outermost_non-metals'_mean_Bader_charges_e": {"O": -1.27}, "search": "PET-MAD relaxed 192 structures, and DFT tried 4. In J/m² over the chosen one they had 0.00, 0.05, 0.06, 0.30 in r²SCAN+rVV10, roughly, and 0.00, 0.02, 0.09, 0.31 on PET-MAD."}}, "r²SCAN+rVV10_structure": {"formula": "O64Hf16Zr16Ru42", "cell_A": [[-3.486, 6.227, 0.0], [-7.27, 0.0, 0.0], [-1.856, -0.59, 36.758]], "only_these_atoms_are_printed": "those from 0.7 Å inside the outermost cations' planes to 3.7 Å outside", "atoms_x_y_z_A": "Ru -5.77 2.94 -2.95; Ru -7.81 4.69 -2.94; Ru -3.76 1.14 -2.92; Ru -6.29 0.36 -2.90; Ru -1.15 1.99 -2.88; Ru -3.24 3.82 -2.83; Ru -5.29 5.57 -2.80; O -7.79 4.44 -0.98; O -1.05 1.62 -0.83; O -5.62 1.06 -0.78; O -3.26 4.18 -0.73; O -5.44 5.34 -0.43; Hf -3.51 6.18 -0.10; Zr -5.17 3.18 -0.06; Zr -7.32 6.20 -0.03; Hf -8.93 3.23 0.20; O -3.49 2.00 0.53; O -8.49 3.52 20.08; O -4.82 1.55 20.33; Hf -2.92 2.29 20.50; Zr -6.69 2.29 20.64; Zr -8.02 5.55 20.70; Hf -4.57 5.62 20.72; O -6.21 4.38 21.29; O -9.92 5.94 21.39; O -1.24 1.41 21.44; Ru -5.63 4.65 23.35; Ru -10.10 5.62 23.42; Ru -3.52 2.94 23.43; Ru -1.46 1.24 23.46; Ru -4.08 0.33 23.46; Ru -8.15 3.84 23.49; Ru -6.06 2.08 23.52"}}, "run_times": ["r²SCAN+rVV10 relaxation of the film's bulk crystal in VASP (12 atoms): 830 s on 32 vCPUs (AMD EPYC).", "r²SCAN+rVV10, PBEsol, LDA, RPBE, TASK band edges of the film's bulk crystal in VASP (12 atoms): 117 s on 32 vCPUs (AMD EPYC).", "HSE06 band edges of the film's bulk crystal in VASP (12 atoms): 3,415 s on 32 vCPUs (AMD EPYC).", "r²SCAN+rVV10 Berry phases and PBEsol optical permittivity of the film's bulk crystal in VASP (12 atoms): 938 s on 32 vCPUs (AMD EPYC).", "r²SCAN+rVV10 relaxation of an electrode's bulk crystal in VASP (2 atoms): 217 s on 16 vCPUs (AMD EPYC).", "search for an interface's structure with the learned potential PET-MAD, 2 runs (78 atoms): 348 to 415 s each on 32 vCPUs (AMD EPYC).", "first relaxation of a capacitor with the learned potential PET-MAD, 5 runs (90 to 138 atoms): 17 to 30 s each on 8 vCPUs (AMD EPYC, Intel Xeon).", "r²SCAN+rVV10 relaxation of a capacitor in VASP, with steps from PET-MAD, 5 runs (90 to 138 atoms): 1,007 to 5,238 s each on 32 vCPUs (AMD EPYC).", "r²SCAN+rVV10 single point of a capacitor in VASP, with Bader charges by critic2 (138 atoms): 1,519 s on 32 vCPUs (Intel Xeon).", "PBEsol, LDA, RPBE single points of a capacitor in VASP (138 atoms): 1,691 s on 32 vCPUs (AMD EPYC).", "PBEsol single point of a capacitor in VASP (138 atoms): 1,448 s on 32 vCPUs (AMD EPYC).", "r²SCAN+rVV10 single point of a capacitor with spin in VASP (138 atoms): 4,997 s on 32 vCPUs (AMD EPYC).", "TASK single point of a capacitor in VASP (138 atoms): 1,780 s on 32 vCPUs (AMD EPYC).", "r²SCAN+rVV10 band edges and Berry phase of a crystal that repeats the film's middle in VASP (12 atoms): 94 s on 32 vCPUs (AMD EPYC)."]}